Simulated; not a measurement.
{"formula": "MgNiPdF6", "space_group": "P4_2nm", "property": "electronic permittivity and Born charges", "method": {"name": "HSE06 perturbation theory, with the ions held, on the structure from r²SCAN+U (U = 2.4 eV on Ni), in its magnetic order", "program": "dft", "known_error": "In our tests of HSE06 on 15 magnetic insulators, beside four in which it gave no value or didn't finish, the electronic permittivity was typically 6% from the measured one, and no crystal's mean error was much over 10%, except in two compounds of Eu, whose values were 20 and 51% too high, but no tested crystal had a moment on a 4d or 5d metal."}, "notes": ["The indices and the reflectance, at normal incidence, hold well below the gap and above the vibrations, and the polarisability is by Clausius and Mossotti's relation. A single permittivity is a mean over directions, and the single index and the reflectance follow from the mean electronic permittivity. The principal indices are listed lowest first, and the birefringence is their spread.", "Tensors have x along a and y in the plane of a and b, and a Born tensor is that of the atom at its site's listed position, with a row for each direction of the field. An element's sites are numbered in the structure's order.", "The structure's stability wasn't tested in HSE06.", "The remaining notes are on the crystal's structure and ground state.", "r²SCAN+U can choose the wrong magnetic order, or give one to a crystal that really has none."], "caution": "The crystal's structure or ground state is in some doubt; see the notes after the results.", "values": {"electronic_permittivity": 2.46, "refractive_index": 1.57, "principal_refractive_indices": [1.553, 1.553, 1.596], "birefringence": 0.043, "reflectance_below_the_gap": 0.049, "electronic_polarisability_Å3_per_formula_unit": 8.44, "electronic_permittivity_tensor": [[2.41, 0, 0], [0, 2.41, 0], [0, 0, 2.55]], "born_charges_e": [{"site": "Mg", "mean": 2.18, "tensor": [[2.14, -0.15, 0], [-0.15, 2.14, 0], [0, 0, 2.27]]}, {"site": "Ni", "mean": 2.17, "tensor": [[2.09, -0.18, 0], [-0.18, 2.09, 0], [0, 0, 2.32]]}, {"site": "Pd", "mean": 2.31, "tensor": [[2.18, -0.23, 0], [-0.23, 2.18, 0], [0, 0, 2.56]]}, {"site": "F1", "mean": -1.12, "tensor": [[-1.16, -0.52, 0.09], [-0.52, -1.16, 0.09], [0.09, 0.09, -1.03]]}, {"site": "F2", "mean": -1.1, "tensor": [[-1.07, -0.44, -0.16], [-0.44, -1.07, -0.16], [-0.15, -0.15, -1.18]]}, {"site": "F3", "mean": -1.11, "tensor": [[-0.98, -0.35, 0.07], [-0.35, -0.98, 0.07], [0.07, 0.07, -1.37]]}]}, "structure": {"cell": {"a": 4.777, "c": 9.474}, "sites": [["Mg", "2a", 0, 0, 0], ["Ni", "2a", 0, 0, 0.3347], ["Pd", "2a", 0, 0, 0.6672], ["F", "4c", 0.1824, 0.1824, 0.1665], ["F", "4c", 0.2031, 0.2031, 0.8461], ["F", "4c", 0.2052, 0.2052, 0.4895]], "relaxed_in": "r²SCAN+U (U = 2.4 eV on Ni)", "starting_structure": "a calculated one from the Alexandria database"}, "ground_state": {"method": "r²SCAN+U", "program": "dft", "energy_above_hull_meV_per_atom": 20, "magnetic_order": "antiferromagnetic"}, "notes_on_the_results": {"notes": ["The remaining notes are on the crystal's structure and ground state.", "The crystal has moments on Pd, which has no U, and in our tests on such compounds the gap in r²SCAN+U was typically a third of HSE06's."]}, "run_times": {"this_property": ["HSE06 single point (18 atoms, 18 k-points, spin-polarised): 34 s on 16 vCPUs (Intel Xeon).", "HSE06 DFPT permittivity and Born charges with their ground state (18 atoms, 18 k-points, further k-points of its own for the field's response, spin-polarised): 10 min on 16 vCPUs (Intel Xeon).", "Together these used 2.8 vCPU-hours."]}}